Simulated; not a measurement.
{"formula": "K4Tl3Br8", "space_group": "C2/m", "property": "relaxed structure and formation energy", "method": {"name": "r²SCAN+rVV10", "program": "our DFT code"}, "notes": ["A learned potential took the relaxation's first steps, and DFT finished it. No distortion of lower symmetry was looked for, except any that an order of spins or orbitals brings, so the crystal may be unstable against one.", "The values with spin–orbit coupling rest on a further run, with no atom moved and the spins started along c. All the others leave it out. In our tests on six compounds, our DFT code and VASP differed by 0.01 eV per atom on average in the coupling's effect on the formation energy.", "The hull is built from a list of measured and predicted phases of these elements, in the same method. Most of those were relaxed by a learned potential and then loosely by DFT, which in a few left the potential's cell as it was.", "Without spin–orbit coupling, which lowers free atoms of Tl, Pb, Bi and Po, the cohesive energy is too high.", "The states at the Fermi level are averaged over about 0.1 eV.", "A label such as K1 counts that element's sites, in the structure's order.", "The formation energy is relative to bcc K, hcp Tl and solid Br₂.", "Our list of phases has no other structure of this formula, so none was compared.", "Without a U, r²SCAN+rVV10 can turn an insulating oxide or halide with moments into a metal.", "r²SCAN+rVV10 can give a metal moments that are too large, or that the real one lacks, and can choose the wrong order."], "caution": "Some of these results are doubtful; see the notes after them.", "structure": {"cell": {"a": 12.722, "b": 12.827, "c": 9.037, "beta": 134.03}, "sites": [["K", "2a", 0, 0, 0], ["K", "2d", 0, 0.5, 0.5], ["K", "4e", 0.25, 0.25, 0], ["Tl", "2b", 0, 0.5, 0], ["Tl", "4f", 0.25, 0.25, 0.5], ["Br", "4g", 0, 0.2486, 0], ["Br", "4h", 0, 0.2486, 0.5], ["Br", "4i", 0.2466, 0, 0.5001], ["Br", "4i", 0.257, 0, 0.0099]], "relaxed_in": "r²SCAN+rVV10", "before_relaxation": {"source": "a calculated one from the Alexandria database", "space_group": "C2/m", "cell": {"a": 13.005, "b": 13.18, "c": 9.251, "beta": 133.93}, "sites": [["K", "2a", 0, 0, 0], ["K", "2d", 0, 0.5, 0.5], ["K", "4e", 0.25, 0.25, 0], ["Tl", "2b", 0, 0.5, 0], ["Tl", "4f", 0.25, 0.25, 0.5], ["Br", "4g", 0, 0.2497, 0], ["Br", "4h", 0, 0.2519, 0.5], ["Br", "4i", 0.2512, 0, 0.5046], ["Br", "4i", 0.2621, 0, 0.014]]}}, "values": {"formation_energy_eV_per_atom": -1.392, "energy_above_hull_meV_per_atom": 67, "cohesive_energy_eV_per_atom": 2.9, "band_gap_eV": 0.0, "states_at_fermi_level_per_eV_per_atom": 0.49, "unenhanced_sommerfeld_coefficient_mJ_per_K2_per_mol_of_atoms": 1.15, "density_g_per_cm3": 4.41, "volume_Å3_per_atom": 35.34, "magnetic_order": "ferromagnetic", "kind_of_order_is_decided_in_this_method": false, "net_moment_μB_per_formula_unit": 0.25, "formation_energy_with_spin_orbit_eV_per_atom": -1.359, "band_gap_with_spin_orbit_eV": 0.0, "states_at_fermi_level_with_spin_orbit_per_eV_per_atom": 0.5, "dimensions_of_bonding": 3, "is_polar": false, "nearest_neighbours_Å": {"Tl–Br": 3.15, "K–Br": 3.18}, "neighbours": {"K1, K2 and K3": "6 Br at 3.18 to 3.25 Å [KBr₆ octahedron]", "Tl1 and Tl2": "6 Br at 3.15 to 3.25 Å [TlBr₆ octahedron]", "Br1": "3 K (2 at 3.18 and 1 at 3.19 Å) and 3 Tl (1 at 3.22 and 2 at 3.25 Å)", "Br2": "2 Tl at 3.18 Å and 3 K (1 at 3.22 and 2 at 3.25 Å)", "Br3": "3 Tl (2 at 3.21 and 1 at 3.25 Å) and 2 K at 3.22 and 3.25 Å", "Br4": "1 Tl at 3.15 Å and 4 K (1 at 3.18 and 3 at 3.21 Å)"}, "lowest_mixture_of_other_formulas": [{"formula": "KBr", "space_group": "Fm-3m", "share_of_atoms": 0.533, "formation_energy_eV_per_atom": -1.979, "structure_is_from": "the Materials Project"}, {"formula": "Tl2Br3", "space_group": "C2/c", "share_of_atoms": 0.333, "formation_energy_eV_per_atom": -0.826, "structure_is_from": "the Materials Project"}, {"formula": "TlBr", "space_group": "Pm-3m", "share_of_atoms": 0.133, "formation_energy_eV_per_atom": -0.954, "structure_is_from": "the Materials Project"}], "energy_above_that_mixture_meV_per_atom": 67}, "notes_on_the_results": {"notes": ["Through its 6 Br, Tl1 shares edges with 4 Tl. Through its 6 Br, Tl2 shares edges with 2 Tl, and corners with 6 Tl (Tl–Br–Tl 178 to 179°). That count leaves out K.", "The magnetic order is undecided, since no order with opposed spins was tried.", "By the formula's charges, its Tl has a partly filled s shell, so in the real crystal those ions may split into two valences, and have no moments. In our tests the lowest forms of BaBiO₃, SrBiO₃ and BiO₂ had two Bi sites and no moments."], "on_the_method": {"known_error": "On compounds with a large volume per atom in our tests, it missed measured formation enthalpies by 0.06 eV per atom and volumes by 1.7% on average. Its competing phases and elements may have used any of our builds. Put on one zero, their energies agreed within 0.13 meV per atom in nine of ten, but about one magnetic run in fifty ended in another state."}}, "run_times": {"relaxation_and_ground_state": ["The learned potential PET-MAD, first guess at the structure, which DFT may not use (15 atoms): 11 s on 4 vCPUs (Intel Xeon).", "Our DFT code, r²SCAN+rVV10 single point (15 atoms, 16 k-points, spin-polarised): 39 s on 4 vCPUs (Intel Xeon).", "Our DFT code, r²SCAN+rVV10 single point, 3 runs (15 atoms, 48 k-points, light settings): from 6 s to 14 s (spin-polarised) on 16 vCPUs (Intel Xeon), summing to 29 s.", "Our DFT code, r²SCAN+rVV10 relaxation, 3 runs (15 atoms): from 43 s (192 k-points, 5 steps) to 77 s (192 k-points, spin-polarised, 5 steps) on 16 vCPUs (Intel Xeon), summing to 3.0 min.", "Our DFT code, r²SCAN+rVV10 single point with band energies (15 atoms, 192 k-points, bands at 149 k-points, spin-polarised): 1.8 min on 16 vCPUs (Intel Xeon).", "Our DFT code, r²SCAN+rVV10 single point with density of states (15 atoms, 48 k-points, 384-point k-mesh for the density of states, spin-polarised): 39 s on 16 vCPUs (Intel Xeon).", "Our DFT code, r²SCAN+rVV10+SOC single point with density of states (15 atoms, 48 k-points, 384-point k-mesh for the density of states): 2.5 min on 16 vCPUs (Intel Xeon).", "Together these used 2.3 vCPU-hours."]}}